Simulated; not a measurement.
{"formula": "Sc5Mn", "space_group": "C2/m", "property": "electric field gradients and quadrupole couplings", "method": {"name": "r²SCAN", "program": "dft", "known_error": "In our tests on 74 crystals, none a known magnet or with a U, 83 quadrupole couplings lay typically 10% from the measured ones, but small ones can be far off, and in four salts with nearly degenerate d orbitals Fe's Mössbauer splittings were mostly 1.6 to 3 times too large."}, "notes": ["The gradients are for atoms at rest. Vzz is the tensor's principal value of largest size. A coupling is the size of eQVzz/h, for the isotope's tabulated quadrupole moment Q (Stone, IAEA, INDC(NDS)-0833, 2021). A site's number counts its element's sites in the structure's order.", "The gradients are those of the magnetic state, whose order, uneven filling of the orbitals or slight distortion can give a site a gradient or an asymmetry that the structure's symmetry forbids. Where it makes a site's atoms differ, the largest is given. An NQR line leaves out the hyperfine field of that order, which would split it.", "The remaining notes are on the crystal's structure and ground state.", "r²SCAN can give a metal moments that are too large, or that the real one lacks, and can choose the wrong order."], "caution": "Some of these results are doubtful; see the notes after them.", "values": {"sites": {"Sc1": {"Vzz_1e21_V_per_m2": 1.58, "asymmetry": 0.14, "Vzz_axis": "at 36° to its shortest bond (to Sc)", "isotope": "45Sc", "quadrupole_coupling_size_MHz": 8.4, "highest_NQR_line_MHz": 1.8}, "Sc2": {"Vzz_1e21_V_per_m2": -1.13, "asymmetry": 0.19, "Vzz_axis": "at 36° to its shortest bond (to Mn)", "isotope": "45Sc", "quadrupole_coupling_size_MHz": 6.01, "highest_NQR_line_MHz": 1.28}, "Sc3": {"Vzz_1e21_V_per_m2": 1.62, "asymmetry": 0.07, "Vzz_axis": "at 86° to its shortest bond (to Mn)", "isotope": "45Sc", "quadrupole_coupling_size_MHz": 8.64, "highest_NQR_line_MHz": 1.85}, "Mn": {"Vzz_1e21_V_per_m2": -1.3, "asymmetry": 0.88, "isotope": "55Mn", "quadrupole_coupling_size_MHz": 10.4, "highest_NQR_line_MHz": 2.81}}}, "structure": {"cell": {"a": 11.254, "b": 3.49, "c": 7.518, "beta": 110.18}, "sites": [["Sc", "2a", 0, 0, 0], ["Sc", "4i", 0.3327, 0, 0.1905], ["Sc", "4i", 0.3543, 0, 0.6459], ["Mn", "2c", 0, 0, 0.5]], "relaxed_in": "r²SCAN", "starting_structure": "a calculated one from the Alexandria database"}, "ground_state": {"method": "r²SCAN", "program": "dft", "energy_above_hull_meV_per_atom": 58, "magnetic_order": "antiferromagnetic"}, "notes_on_the_results": {"notes": ["At Mn, a coarser mesh of k-points may change the gradient by up to a quarter, or by 0.04 × 10²¹ V/m² where it is small.", "Where the asymmetry is near 1, Vzz's sign and axis say little."]}, "run_times": {"this_property": ["r²SCAN single point with electric field gradients, 2 runs (12 atoms, spin-polarised): 2.0 min (400 k-points) and 4.0 min (735 k-points) on 16 vCPUs (Intel Xeon)."]}}